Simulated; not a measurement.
{"formula": "SrAu2SnSe4", "space_group": "I222", "property": "second-order optical susceptibility", "method": {"name": "r²SCAN perturbation theory to third order, for the electrons at low frequency with the ions held, on the structure from r²SCAN+rVV10", "program": "The DFT code, with our own scripts for the figures over directions", "known_error": "In our tests on CdTe, ZnGeP₂, GaAs and ZnO, whose gaps in r²SCAN are under 1.5 eV, the largest entries were 1.2, 1.2, 1.35 and 3.2 times those measured with infrared light (ZnO's by Zu et al., arXiv:2304.14532), and a smaller entry was far rougher."}, "notes": ["The response has local fields but no excitons, and keeps r²SCAN's own gap, which is about 0.9 eV on its k-mesh, though a mesh can miss the band edges.", "d is half of χ⁽²⁾, in Voigt's notation with x, y and z along a, b and c. Symmetry, and Kleinman's at low frequency, gives the entries that aren't listed, and all change sign in the inverted crystal.", "A powder's d is Kurtz and Perry's root mean square over orientations, which ignores phase matching. The largest d is a size, without its sign.", "The values leave out spin–orbit coupling."], "caution": "The crystal's structure or ground state is in some doubt; see the notes after the results.", "values": {"powder_d_pm_per_V": 17.9, "largest_d_with_pump_and_harmonic_polarised_alike_pm_per_V": 24.5, "light_polarised_for_that_d": "at θ = 55° from z and φ = 45° from x", "d_pm_per_V": {"d14": -21.2}, "refractive_indices_for_light_polarised": {"along a": 2.978, "along b": 2.469, "along c": 2.77}, "miller_ratio_pm_per_V": 0.064}, "structure": {"cell": {"a": 6.806, "b": 7.849, "c": 8.288}, "sites": [["Sr", "2a", 0, 0, 0], ["Au", "4h", 0.5, 0.3105, 0], ["Sn", "2d", 0, 0.5, 0], ["Se", "8k", 0.2136, 0.3077, 0.1776]], "relaxed_in": "r²SCAN+rVV10", "starting_structure": "a calculated one, made by putting other elements into a structure from the Materials Project or the Crystallography Open Database and relaxing it with the learned potential PET-OMat"}, "ground_state": {"method": "r²SCAN+rVV10", "program": "dft", "energy_above_hull_meV_per_atom": 54, "magnetic_order": "none"}, "notes_on_the_results": {"notes": ["Miller's ratio is the powder's d over the cube of the mean linear susceptibility. The run bounds its own numerical error at 0.01 pm/V in an entry of d.", "The remaining notes are on the crystal's structure and ground state.", "At its size, the gap in r²SCAN+rVV10 is typically 20 to 40% too narrow, by our tests, and can be under half the real one."]}, "run_times": {"this_property": ["r²SCAN DFPT Raman tensors and χ⁽²⁾ with their ground state (8 atoms, 4×4×4 k-mesh, 8×8×8 k-mesh for the density and further k-points of its own for the field's response): 5.6 min on 16 vCPUs (AMD EPYC)."]}}